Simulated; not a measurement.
{"formula": "Sc6Co2Cu", "space_group": "Immm", "property": "electric field gradients and quadrupole couplings", "method": {"name": "r²SCAN", "program": "dft", "known_error": "In our tests on 74 crystals, none a known magnet or with a U, 83 quadrupole couplings lay typically 10% from the measured ones, but small ones can be far off, and in four salts with nearly degenerate d orbitals Fe's Mössbauer splittings were mostly 1.6 to 3 times too large."}, "notes": ["The gradients are for atoms at rest. Vzz is the tensor's principal value of largest size. A coupling is the size of eQVzz/h, for the isotope's tabulated quadrupole moment Q (Stone, IAEA, INDC(NDS)-0833, 2021). A site's number counts its element's sites in the structure's order.", "The gradients are those of the magnetic state, whose order, uneven filling of the orbitals or slight distortion can give a site a gradient or an asymmetry that the structure's symmetry forbids. Where it makes a site's atoms differ, the largest is given. An NQR line leaves out the hyperfine field of that order, which would split it.", "The remaining notes are on the crystal's structure and ground state.", "r²SCAN puts the magnetic metals Cr, Fe and Co too low in energy beside many of their compounds, so one that has been made can seem unstable, most of all where that element is among its competing phases.", "r²SCAN can give a metal moments that are too large, or that the real one lacks, and can choose the wrong order."], "caution": "The crystal's structure or ground state is in some doubt; see the notes after the results.", "values": {"sites": {"Sc1": {"Vzz_1e21_V_per_m2": 0.95, "asymmetry": 0.47, "isotope": "45Sc", "quadrupole_coupling_size_MHz": 5.07, "highest_NQR_line_MHz": 1.06}, "Sc2": {"Vzz_1e21_V_per_m2": 2.74, "asymmetry": 0.71, "isotope": "45Sc", "quadrupole_coupling_size_MHz": 14.6, "highest_NQR_line_MHz": 2.95}, "Sc3": {"Vzz_1e21_V_per_m2": -3.64, "asymmetry": 0.14, "isotope": "45Sc", "quadrupole_coupling_size_MHz": 19.4, "highest_NQR_line_MHz": 4.15}, "Co1": {"Vzz_1e21_V_per_m2": 4.65, "asymmetry": 0.59, "isotope": "59Co", "quadrupole_coupling_size_MHz": 47.2, "highest_NQR_line_MHz": 9.74}, "Co2": {"Vzz_1e21_V_per_m2": -4.3, "asymmetry": 0.75, "isotope": "59Co", "quadrupole_coupling_size_MHz": 43.6, "highest_NQR_line_MHz": 8.78}, "Cu1": {"Vzz_1e21_V_per_m2": 1.89, "asymmetry": 0.27, "Vzz_axis": "along c", "isotope": "63Cu", "quadrupole_coupling_size_MHz": 10.0, "highest_NQR_line_MHz": 5.08}, "Cu2": {"Vzz_1e21_V_per_m2": -2.48, "asymmetry": 0.07, "Vzz_axis": "along b", "isotope": "63Cu", "quadrupole_coupling_size_MHz": 13.2, "highest_NQR_line_MHz": 6.59}}}, "structure": {"cell": {"a": 8.717, "b": 8.668, "c": 9.067}, "sites": [["Sc", "8l", 0, 0.19, 0.1716], ["Sc", "8m", 0.3074, 0, 0.2453], ["Sc", "8n", 0.321, 0.2756, 0], ["Co", "4e", 0.1674, 0, 0], ["Co", "4i", 0, 0, 0.379], ["Cu", "2b", 0, 0.5, 0.5], ["Cu", "2d", 0.5, 0, 0.5]], "relaxed_in": "r²SCAN", "starting_structure": "a calculated one from the Alexandria database"}, "ground_state": {"method": "r²SCAN", "program": "dft", "energy_above_hull_meV_per_atom": 53, "magnetic_order": "antiferromagnetic", "kind_of_order_is_decided_in_this_method": false}, "notes_on_the_results": {"notes": ["By Löwdin's projections, Cu1's d orbitals hold 9.67 electrons, and dxy + dx²−y² − (dxz + dyz)/2 − dz² is −0.01, with z along the axis of Vzz; Cu2's d orbitals hold 9.69 electrons, and dxy + dx²−y² − (dxz + dyz)/2 − dz² is −0.01, with z along the axis of Vzz. These counts move charge from anions to cations, so they compare only between sites with like neighbours, and to about 0.03 electron. A positive imbalance makes Vzz more positive, but uneven p orbitals, which aren't counted, often outweigh it.", "At Sc1, Sc2, Sc3, Co1 and Co2, a coarser mesh of k-points may change the gradient by up to a quarter, or by 0.04 × 10²¹ V/m² where it is small.", "The remaining notes are on the crystal's structure and ground state.", "The magnetic order is undecided, since the lowest states are too close to rank with confidence."]}, "run_times": {"this_property": ["r²SCAN single point with electric field gradients, with its SCF unconverged, 2 runs (36 atoms, spin-polarised): 10 min (96 k-points) and 16 min (150 k-points) on 16 vCPUs (AMD EPYC).", "r²SCAN single point with electric field gradients, 2 runs (36 atoms, spin-polarised): 6.3 min (96 k-points) and 8.9 min (150 k-points) on 16 vCPUs (AMD EPYC).", "r²SCAN single point, with its SCF unconverged (36 atoms, 128 k-points, spin-polarised): 14 min on 16 vCPUs (AMD EPYC).", "r²SCAN single point (36 atoms, 128 k-points, spin-polarised): 21 min on 32 vCPUs (Intel Xeon).", "Together these used 26 vCPU-hours."]}}